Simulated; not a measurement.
{"formula": "RaZnS2", "space_group": "Cmcm", "property": "electric field gradients and quadrupole couplings", "method": {"name": "r²SCAN+rVV10", "program": "dft", "known_error": "In our tests on 74 crystals, 83 quadrupole couplings of various elements lay typically 10% from the measured ones, and within 25% four times in five, though small ones can be far off."}, "notes": ["The gradients are for atoms at rest. Vzz is the tensor's principal value of largest size. A coupling is the size of eQVzz/h, for the isotope's tabulated quadrupole moment Q (Stone, IAEA, INDC(NDS)-0833, 2021). A site's number counts its element's sites in the structure's order.", "We haven't compared a gradient at Ra with measurement, so the known error doesn't cover it.", "The values leave out spin–orbit coupling.", "The remaining notes are on the crystal's structure and ground state.", "Nearly all the compounds of Ra from which the hull is built are copies of like elements' compounds, so a missing competing phase is likelier than usual.", "The gap in r²SCAN+rVV10 is typically 20 to 30% too narrow, by our tests."], "structure": {"cell": {"a": 4.074, "b": 14.231, "c": 7.075}, "sites": [["Ra", "4c", 0, 0.3735, 0.25], ["Zn", "4c", 0, 0.1074, 0.25], ["S", "4a", 0, 0, 0], ["S", "4c", 0, 0.6928, 0.25]], "relaxed_in": "r²SCAN+rVV10", "starting_structure": "a guess, made by putting other elements into another crystal's structure, with its cell estimated from like compounds, by learned potentials and a fit to DFT's volumes"}, "values": {"sites": {"Ra": {"Vzz_1e21_V_per_m2": -5.9, "asymmetry": 0.8}, "Zn": {"Vzz_1e21_V_per_m2": -1.8, "asymmetry": 0.61, "Vzz_axis": "along a", "isotope": "67Zn", "quadrupole_coupling_size_MHz": 5.32, "highest_NQR_line_MHz": 1.5}, "S1": {"Vzz_1e21_V_per_m2": 9.17, "asymmetry": 0.22, "isotope": "33S", "quadrupole_coupling_size_MHz": 15.4, "highest_NQR_line_MHz": 7.76}, "S2": {"Vzz_1e21_V_per_m2": 8.15, "asymmetry": 0.42, "isotope": "33S", "quadrupole_coupling_size_MHz": 13.7, "highest_NQR_line_MHz": 7.04}}}, "ground_state": {"method": "r²SCAN+rVV10", "program": "dft", "energy_above_hull_meV_per_atom": 15, "magnetic_order": "none"}, "notes_on_the_results": {"notes": ["The remaining notes are on the crystal's structure and ground state.", "The crystal's relaxation began in space group Pnma with 16 atoms in the primitive cell, and ended within 0.03 Å of the higher symmetry of space group Cmcm."]}, "run_times": {"this_property": ["r²SCAN+rVV10 single point with electric field gradients (8 atoms, 192 k-points): 38 s on 4 vCPUs (Intel Xeon)."]}}